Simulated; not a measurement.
{"formula": "ScZr4In5", "space_group": "P4/mmm", "property": "electric field gradients and quadrupole couplings", "method": {"name": "r²SCAN", "program": "dft", "known_error": "In our tests on 74 crystals, none a known magnet or with a U, 83 quadrupole couplings lay typically 10% from the measured ones, but small ones can be far off, and in four salts with nearly degenerate d orbitals Fe's Mössbauer splittings were mostly 1.6 to 3 times too large."}, "notes": ["The gradients are for atoms at rest. Vzz is the tensor's principal value of largest size. A coupling is the size of eQVzz/h, for the isotope's tabulated quadrupole moment Q (Stone, IAEA, INDC(NDS)-0833, 2021). A site's number counts its element's sites in the structure's order.", "Spin–orbit coupling is left out, which can move the gradients at and beside In. In our tests it moved some heavy elements' by next to nothing, and Bi's in Bi₂Se₃ by over half.", "The gradients are those of the magnetic state, whose order, uneven filling of the orbitals or slight distortion can give a site a gradient or an asymmetry that the structure's symmetry forbids. Where it makes a site's atoms differ, the largest is given. An NQR line leaves out the hyperfine field of that order, which would split it.", "The remaining notes are on the crystal's structure and ground state.", "r²SCAN can give a metal moments that are too large, or that the real one lacks, and can choose the wrong order."], "caution": "Some of these results are doubtful; see the notes after them.", "structure": {"cell": {"a": 3.151, "c": 22.172}, "sites": [["Sc", "1a", 0, 0, 0], ["Zr", "2g", 0, 0, 0.2009], ["Zr", "2g", 0, 0, 0.3997], ["In", "1d", 0.5, 0.5, 0.5], ["In", "2h", 0.5, 0.5, 0.1001], ["In", "2h", 0.5, 0.5, 0.3003]], "relaxed_in": "r²SCAN", "starting_structure": "a calculated one from the Alexandria database"}, "values": {"sites": {"Sc": {"Vzz_1e21_V_per_m2": 1.05, "asymmetry": 0.0, "isotope": "45Sc", "quadrupole_coupling_size_MHz": 5.59, "highest_NQR_line_MHz": 1.2}, "Zr1": {"Vzz_1e21_V_per_m2": 5.19, "asymmetry": 0.0, "isotope": "91Zr", "quadrupole_coupling_size_MHz": 22.1, "highest_NQR_line_MHz": 6.62}, "Zr2": {"Vzz_1e21_V_per_m2": 5.42, "asymmetry": 0.0, "isotope": "91Zr", "quadrupole_coupling_size_MHz": 23.1, "highest_NQR_line_MHz": 6.92}, "In1": {"Vzz_1e21_V_per_m2": -14.9, "asymmetry": 0.0, "Vzz_axis": "along c", "isotope": "115In", "quadrupole_coupling_size_MHz": 278, "highest_NQR_line_MHz": 46.4}, "In2": {"Vzz_1e21_V_per_m2": -14.6, "asymmetry": 0.0, "Vzz_axis": "along c", "isotope": "115In", "quadrupole_coupling_size_MHz": 273, "highest_NQR_line_MHz": 45.5}, "In3": {"Vzz_1e21_V_per_m2": -14.6, "asymmetry": 0.0, "Vzz_axis": "along c", "isotope": "115In", "quadrupole_coupling_size_MHz": 272, "highest_NQR_line_MHz": 45.4}}}, "ground_state": {"method": "r²SCAN", "program": "dft", "energy_above_hull_meV_per_atom": 0, "magnetic_order": "ferromagnetic", "kind_of_order_is_decided_in_this_method": false}, "notes_on_the_results": {"notes": ["By Löwdin's projections, In1's p orbital along the axis of Vzz holds 0.96 electrons, and the two across it 0.72 each on average; In2's p orbital along the axis of Vzz holds 1.01 electrons, and the two across it 0.74 each on average; In3's p orbital along the axis of Vzz holds 0.96 electrons, and the two across it 0.72 each on average. These counts move charge from anions to cations, so they compare only between sites with like neighbours, and to about 0.03 electron. In our tests such counts followed large changes of a gradient, but not always those of about 10%.", "At Sc, Zr1 and Zr2, a coarser mesh of k-points may change the gradient by up to a quarter, or by 0.04 × 10²¹ V/m² where it is small.", "The remaining notes are on the crystal's structure and ground state.", "The magnetic order is undecided, since the lowest states are too close to rank with confidence."]}, "run_times": {"this_property": ["r²SCAN single point with electric field gradients, 2 runs (10 atoms, spin-polarised): 60 s (784 k-points) and 62 s (1,944 k-points) on 16 vCPUs (AMD EPYC).", "r²SCAN single point (10 atoms, 484 k-points, spin-polarised): 22 s on 16 vCPUs (AMD EPYC).", "Together these used 38 vCPU-minutes."]}}